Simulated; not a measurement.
{"formula": "TmRhGe", "space_group": "Pnma", "property": "surface energy and work function", "of": {"face": "(1 0 1)", "termination": "Tm2Ge, with Rh at 0.43 Å beneath it as cut"}, "method": {"name": "r²SCAN on a slab", "program": "our DFT code", "known_error": "In our r²SCAN tests, work functions were 0.2 eV too low on average and up to 0.7 (37 faces of 16 crystals), and five elements' mean surface energies within 21% of measurement; compounds' are untested."}, "notes": ["The surface stress is rough: in our test on one face of a metal, it went from 0.8 to 1.9 N/m with the mesh and the thickness.", "The cut breaks 14.0 Tm–Ge (2.97 to 2.98 Å), 14.0 Tm–Rh (3.09 to 3.29 Å), 14.0 Tm–Tm (3.50 to 3.63 Å) and 4.7 Rh–Ge (2.60 Å) bonds per nm², for the two new faces together.", "The slab is bare and stoichiometric. A learned potential (PET-OMat) chose its cut and starting positions, from which r²SCAN relaxed it. A reconstruction may have been missed, and no other thickness was tried.", "The remaining notes are on the crystal's structure and ground state.", "Tm is calculated as trivalent, with its 4f electrons held in the core, so their moment and levels are left out. Its PAW file is pslibrary's, regenerated with an added f projector that was set by agreement with VASP."], "structure": {"cell": {"a": 6.81, "b": 4.248, "c": 7.477}, "sites": [["Tm", "4c", 0.0041, 0.25, 0.1968], ["Rh", "4c", 0.1555, 0.25, 0.5669], ["Ge", "4c", 0.2862, 0.25, 0.8939]], "relaxed_in": "r²SCAN", "starting_structure": "a calculated one from the Materials Project", "slab": {"atoms": 36, "thickness_A": 15.1, "surface_cell": {"a": 4.25, "b": 10.11, "gamma": 90.0}}}, "values": {"surface_energy_J_per_m2": 1.32, "work_function_eV": 3.16, "tensile_surface_stress_averaged_over_directions_N_per_m": 0.7, "outer_atoms_move_out_from_slab_middle_A": {"Tm": -0.09, "Ge": -0.01}}, "ground_state": {"method": "r²SCAN", "program": "our DFT code", "energy_above_hull_meV_per_atom": 0, "magnetic_order_without_4f_moments": "none"}, "run_times": {"this_property": ["The learned potential PET-OMat, first guess at the structure, which DFT may not use (12 atoms): 22 s on 4 vCPUs (Intel Xeon).", "The learned potential PET-OMat, screening and relaxations of candidate slabs, 3 runs (at most 112 atoms): from 39 s (1 face) to 3.0 min (14 faces) on 16 vCPUs, summing to 4.4 min.", "Our DFT code, r²SCAN relaxation in a fixed cell, 4 runs (cell with vacuum): from 40 s (24 atoms, 54 k-points, 5 steps) to 1.8 min (48 atoms, 27 k-points, 8 steps) on 16 vCPUs (AMD EPYC), summing to 4.7 min.", "Our DFT code, r²SCAN single point, 8 runs: from 21 s (12 atoms, 1,040 k-points) to 1.7 min (48 atoms, 52 k-points, cell with vacuum) on 16 vCPUs, summing to 6.5 min.", "Together these used 4.2 vCPU-hours.", "These runs were for 4 cuts of its faces together."]}}